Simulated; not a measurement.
{"formula": "AgPd2Te3", "space_group": "P-3m1", "property": "Bader charges", "method": {"name": "r²SCAN, with Bader's analysis of the density", "program": "our DFT code", "known_error": "In our tests on over 100 crystals, our DFT code's and VASP's mean charges of an element differed by 0.01 e in the median, and by about 0.3 e at most, in perchlorates, where our DFT code's match a calculation with all the electrons."}, "notes": ["Sites are numbered by element in the order of the structure's list, and are given only where an element's atoms differ by 0.05 e or more.", "A Bader charge is not an oxidation state: in a salt it's usually smaller, and in an alloy it also counts how the atoms share the space.", "Our own script averages the atoms' charges, and gives any maximum of the density on a bond between two like atoms of a non-metal or metalloid to those atoms.", "Electrons between the atoms, as in an electride, count as an atom's unless the density has a maximum there.", "The values leave out spin–orbit coupling.", "The remaining notes are on the crystal's structure and ground state.", "r²SCAN puts Cu's and Ag's filled d levels too high, so such a compound's gap is typically 0.6 to 1.1 eV too narrow, and can close."], "structure": {"cell": {"a": 8.017, "c": 5.237}, "sites": [["Ag", "2d", "1/3", "2/3", 0.3264], ["Pd", "1a", 0, 0, 0], ["Pd", "3e", 0.5, 0, 0], ["Te", "6i", 0.1752, 0.8248, 0.7502]], "relaxed_in": "r²SCAN", "starting_structure": "a calculated one from the Alexandria database"}, "values": {"mean_charges_e": {"Ag": 0.25, "Pd": -0.19, "Te": 0.04}, "charges_of_unlike_sites_e": {"Pd1": -0.1, "Pd2": -0.22}, "mean_basin_volumes_Å3": {"Ag": 21.5, "Pd": 19.2, "Te": 28.6}}, "ground_state": {"method": "r²SCAN", "program": "our DFT code", "energy_above_hull_meV_per_atom": 30, "magnetic_order": "none"}, "run_times": {"this_property": ["Our DFT code, r²SCAN single point with Bader charges (12 atoms, 288 k-points): 74 s on 4 vCPUs (Intel Xeon)."]}}